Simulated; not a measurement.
{"material": "amorphous Lu₀.₇Al₀.₃O₁.₅ on 4H-SiC", "family": "amorphous insulators on GaN and silicon carbide", "design": {"channel": "4H-SiC", "host": "Lu", "guest": "Al", "share": 0.3, "nitrogen": 0}, "what": "one periodic stack of amorphous Lu₀.₇Al₀.₃O₁.₅ and 4H-SiC(0001), with two interfaces", "formula": "Al12Lu28C120H24O72Si120", "method": "Quenched from the melt with the learned potential PET-MAD, and partly relaxed in r²SCAN with the channel's inner planes held. The barriers use this stack's line-up, HSE06 edges for the channel, and dielectric-dependent PBE0 edges for the vibrating glass. The channel is two mirrored halves, whose backs are capped with hydrogen and face each other across a gap.", "check_against_measurements": {"summary": "Barriers for holes were compared with 18 photoemission values from three groups, mostly of simple oxides on GaN. A change of insulator within one group's values was 0.63 eV off, against 1.03 eV for predicting no change, but among the metal oxides alone it was hardly better than predicting no change. Barriers for electrons failed the same check (1.6 eV off, no better than no change), and oxynitrides, the interface's own dipole and the other properties are unchecked.", "properties": {"barrier for holes": {"bar": "missed, with an error in a change of 0.63 eV, where 0.5 was allowed and predicting no change gives 1.03", "least_change_taken_as_resolved": "0.65 eV"}}, "failed": {"barrier for electrons": "an error in a change of 1.63 eV, against a bar of 0.50 and 1.60 for predicting no change"}}, "known_limit": "Against 12 measured cases on GaN and SiC, ten of this method's conduction edges were within about 0.8 eV, as often high as low. MgO's was about 3 eV too low, and that of an oxide of Al and Ti 1.5 eV too high. So a change in the barrier for electrons between insulators was no better than predicting none.", "caveats": ["By our own rule, a cell is partly crystallised if its cations' strongest Bragg peak is over half a perfect crystal's. Glassy ones have 0.15 to 0.4 of it, and some lie between.", "The hybrid's gaps of these glasses can miss those of real films by about 2 eV either way. Silica's is 9.9 eV against a measured 8.9 (Afanas'ev and Stesmans, 2000), and MgO's barriers on GaN are 2.3 eV for holes and 0.1 for electrons, against a measured 1.2 and 2.8 (Supardan and colleagues, 2019)."], "quench_ps": 14.1, "partly_crystallised": false, "strongest_bragg_peak_of_the_cations": 0.213, "barriers_ev": {"electrons": 0.729, "holes": 2.271}, "r2scan_gap_at_one_k_point_ev": 3.022, "largest_force_left_ev_angstrom": 0.065, "structure_from_learned_potential": {"lattice_angstrom": [[9.228, 5.328, 0.0], [-9.228, 5.328, 0.0], [0.0, 0.0, 44.141]], "sites_fractional": [["Si", 0.996, 0.4993, 0.6214], ["Si", 0.1634, 0.8373, 0.6217], ["Si", 0.9929, 0.999, 0.6229], ["Si", 0.1649, 0.3315, 0.6199], ["Si", 0.3288, 0.6678, 0.6212], ["Si", 0.3297, 0.1642, 0.6212], ["Si", 0.493, 0.4997, 0.6174], ["Si", 0.6576, 0.8336, 0.6208], ["Si", 0.4892, 0.999, 0.6198], ["Si", 0.6641, 0.3398, 0.6216], ["Si", 0.8295, 0.6669, 0.6209], ["Si", 0.8249, 0.1647, 0.6199], ["C", 0.1624, 0.6677, 0.6077], ["C", 0.3269, 0.9997, 0.6055], ["C", 0.1623, 0.1633, 0.6071], ["C", 0.3278, 0.5011, 0.6056], ["C", 0.4941, 0.8341, 0.6061], ["C", 0.4957, 0.3329, 0.6065], ["C", 0.6632, 0.6685, 0.6065], ["C", 0.8269, 0.9984, 0.6071], ["C", 0.6597, 0.1688, 0.6073], ["C", 0.8314, 0.5016, 0.6067], ["C", 0.9953, 0.8336, 0.6076], ["C", 0.9958, 0.332, 0.6071], ["Si", 0.1659, 0.667, 0.5643], ["Si", 0.3319, 0.9998, 0.5634], ["Si", 0.1657, 0.1654, 0.5641], ["Si", 0.3321, 0.5003, 0.5632], ["Si", 0.499, 0.8334, 0.5636], ["Si", 0.4993, 0.3327, 0.5636], ["Si", 0.6667, 0.6676, 0.5635], ["Si", 0.8324, 0.9995, 0.564], ["Si", 0.6654, 0.1673, 0.564], ["Si", 0.8333, 0.5003, 0.5638], ["Si", 0.9993, 0.8334, 0.5643], ["Si", 0.9994, 0.3332, 0.5639], ["C", 0.1667, 0.5, 0.5497], ["C", 0.3333, 0.8333, 0.5497], ["C", 0.1667, 1.0, 0.5497], ["C", 0.3333, 0.3333, 0.5497], ["C", 0.5, 0.6667, 0.5497], ["C", 0.5, 0.1667, 0.5497], ["C", 0.6667, 0.5, 0.5497], ["C", 0.8333, 0.8333, 0.5497], ["C", 0.6667, 1.0, 0.5497], ["C", 0.8333, 0.3333, 0.5497], ["C", 0.0, 0.6667, 0.5497], ["C", 0.0, 0.1667, 0.5497], ["Si", 0.1667, 0.5, 0.5068], ["Si", 0.3333, 0.8333, 0.5068], ["Si", 0.1667, 1.0, 0.5068], ["Si", 0.3333, 0.3333, 0.5068], ["Si", 0.5, 0.6667, 0.5068], ["Si", 0.5, 0.1667, 0.5068], ["Si", 0.6667, 0.5, 0.5068], ["Si", 0.8333, 0.8333, 0.5068], ["Si", 0.6667, 1.0, 0.5068], ["Si", 0.8333, 0.3333, 0.5068], ["Si", 0.0, 0.6667, 0.5068], ["Si", 0.0, 0.1667, 0.5068], ["C", 0.1667, 0.6667, 0.4925], ["C", 0.3333, 0.0, 0.4925], ["C", 0.1667, 0.1667, 0.4925], ["C", 0.3333, 0.5, 0.4925], ["C", 0.5, 0.8333, 0.4925], ["C", 0.5, 0.3333, 0.4925], ["C", 0.6667, 0.6667, 0.4925], ["C", 0.8333, 0.0, 0.4925], ["C", 0.6667, 0.1667, 0.4925], ["C", 0.8333, 0.5, 0.4925], ["C", 0.0, 0.8333, 0.4925], ["C", 0.0, 0.3333, 0.4925], ["Si", 0.1667, 0.6667, 0.4497], ["Si", 0.3333, 0.0, 0.4497], ["Si", 0.1667, 0.1667, 0.4497], ["Si", 0.3333, 0.5, 0.4497], ["Si", 0.5, 0.8333, 0.4497], ["Si", 0.5, 0.3333, 0.4497], ["Si", 0.6667, 0.6667, 0.4497], ["Si", 0.8333, 0.0, 0.4497], ["Si", 0.6667, 0.1667, 0.4497], ["Si", 0.8333, 0.5, 0.4497], ["Si", 0.0, 0.8333, 0.4497], ["Si", 0.0, 0.3333, 0.4497], ["C", 1.0, 0.5, 0.4356], ["C", 0.1667, 0.8333, 0.4356], ["C", 0.0, 0.0, 0.4356], ["C", 0.1667, 0.3333, 0.4356], ["C", 0.3333, 0.6667, 0.4356], ["C", 0.3333, 0.1667, 0.4356], ["C", 0.5, 0.5, 0.4356], ["C", 0.6667, 0.8333, 0.4356], ["C", 0.5, 1.0, 0.4356], ["C", 0.6667, 0.3333, 0.4356], ["C", 0.8333, 0.6667, 0.4356], ["C", 0.8333, 0.1667, 0.4356], ["Si", 1.0, 0.5, 0.3927], ["Si", 0.1667, 0.8333, 0.3927], ["Si", 0.0, 0.0, 0.3927], ["Si", 0.1667, 0.3333, 0.3927], ["Si", 0.3333, 0.6667, 0.3927], ["Si", 0.3333, 0.1667, 0.3927], ["Si", 0.5, 0.5, 0.3927], ["Si", 0.6667, 0.8333, 0.3927], ["Si", 0.5, 1.0, 0.3927], ["Si", 0.6667, 0.3333, 0.3927], ["Si", 0.8333, 0.6667, 0.3927], ["Si", 0.8333, 0.1667, 0.3927], ["C", 0.1667, 0.6667, 0.3784], ["C", 0.3333, 0.0, 0.3784], ["C", 0.1667, 0.1667, 0.3784], ["C", 0.3333, 0.5, 0.3784], ["C", 0.5, 0.8333, 0.3784], ["C", 0.5, 0.3333, 0.3784], ["C", 0.6667, 0.6667, 0.3784], ["C", 0.8333, 0.0, 0.3784], ["C", 0.6667, 0.1667, 0.3784], ["C", 0.8333, 0.5, 0.3784], ["C", 0.0, 0.8333, 0.3784], ["C", 0.0, 0.3333, 0.3784], ["H", 0.1667, 0.6667, 0.3541], ["H", 0.3333, 0.0, 0.3541], ["H", 0.1667, 0.1667, 0.3541], ["H", 0.3333, 0.5, 0.3541], ["H", 0.5, 0.8333, 0.3541], ["H", 0.5, 0.3333, 0.3541], ["H", 0.6667, 0.6667, 0.3541], ["H", 0.8333, 0.0, 0.3541], ["H", 0.6667, 0.1667, 0.3541], ["H", 0.8333, 0.5, 0.3541], ["H", 0.0, 0.8333, 0.3541], ["H", 0.0, 0.3333, 0.3541], ["Si", 0.0079, 0.5034, 0.0013], ["Si", 0.1678, 0.8359, 0.0006], ["Si", 0.0031, 0.0074, 0.0016], ["Si", 0.1748, 0.337, 0.0007], ["Si", 0.3377, 0.6708, 0.0], ["Si", 0.3385, 0.1663, 0.9989], ["Si", 0.5032, 0.5024, 0.9997], ["Si", 0.6705, 0.8391, 0.0011], ["Si", 0.5024, 0.0045, 0.9987], ["Si", 0.6669, 0.3335, 0.9994], ["Si", 0.8392, 0.6745, 0.0006], ["Si", 0.8425, 0.1758, 0.0016], ["C", 0.1714, 0.6715, 0.0143], ["C", 0.3359, 0.0005, 0.0137], ["C", 0.1733, 0.17, 0.0143], ["C", 0.3386, 0.5051, 0.0144], ["C", 0.5025, 0.8383, 0.014], ["C", 0.502, 0.3349, 0.0139], ["C", 0.6705, 0.6701, 0.0138], ["C", 0.8361, 0.0054, 0.0152], ["C", 0.6695, 0.169, 0.0139], ["C", 0.8368, 0.5035, 0.013], ["C", 0.0034, 0.8383, 0.015], ["C", 0.0082, 0.3388, 0.0154], ["Si", 0.1677, 0.6676, 0.0573], ["Si", 0.3339, 0.0001, 0.0569], ["Si", 0.1683, 0.1674, 0.0571], ["Si", 0.3342, 0.5009, 0.0571], ["Si", 0.5001, 0.8344, 0.057], ["Si", 0.5, 0.3334, 0.0568], ["Si", 0.6672, 0.6669, 0.057], ["Si", 0.8336, 0.0009, 0.0576], ["Si", 0.6666, 0.1667, 0.0569], ["Si", 0.8335, 0.5004, 0.0567], ["Si", 0.0006, 0.834, 0.0575], ["Si", 0.0016, 0.3342, 0.0577], ["C", 0.1667, 0.5, 0.0712], ["C", 0.3333, 0.8333, 0.0712], ["C", 0.1667, 1.0, 0.0712], ["C", 0.3333, 0.3333, 0.0712], ["C", 0.5, 0.6667, 0.0712], ["C", 0.5, 0.1667, 0.0712], ["C", 0.6667, 0.5, 0.0712], ["C", 0.8333, 0.8333, 0.0712], ["C", 0.6667, 1.0, 0.0712], ["C", 0.8333, 0.3333, 0.0712], ["C", 0.0, 0.6667, 0.0712], ["C", 0.0, 0.1667, 0.0712], ["Si", 0.1667, 0.5, 0.1141], ["Si", 0.3333, 0.8333, 0.1141], ["Si", 0.1667, 1.0, 0.1141], ["Si", 0.3333, 0.3333, 0.1141], ["Si", 0.5, 0.6667, 0.1141], ["Si", 0.5, 0.1667, 0.1141], ["Si", 0.6667, 0.5, 0.1141], ["Si", 0.8333, 0.8333, 0.1141], ["Si", 0.6667, 1.0, 0.1141], ["Si", 0.8333, 0.3333, 0.1141], ["Si", 0.0, 0.6667, 0.1141], ["Si", 0.0, 0.1667, 0.1141], ["C", 0.1667, 0.6667, 0.1284], ["C", 0.3333, 0.0, 0.1284], ["C", 0.1667, 0.1667, 0.1284], ["C", 0.3333, 0.5, 0.1284], ["C", 0.5, 0.8333, 0.1284], ["C", 0.5, 0.3333, 0.1284], ["C", 0.6667, 0.6667, 0.1284], ["C", 0.8333, 0.0, 0.1284], ["C", 0.6667, 0.1667, 0.1284], ["C", 0.8333, 0.5, 0.1284], ["C", 0.0, 0.8333, 0.1284], ["C", 0.0, 0.3333, 0.1284], ["Si", 0.1667, 0.6667, 0.1711], ["Si", 0.3333, 0.0, 0.1711], ["Si", 0.1667, 0.1667, 0.1711], ["Si", 0.3333, 0.5, 0.1711], ["Si", 0.5, 0.8333, 0.1711], ["Si", 0.5, 0.3333, 0.1711], ["Si", 0.6667, 0.6667, 0.1711], ["Si", 0.8333, 0.0, 0.1711], ["Si", 0.6667, 0.1667, 0.1711], ["Si", 0.8333, 0.5, 0.1711], ["Si", 0.0, 0.8333, 0.1711], ["Si", 0.0, 0.3333, 0.1711], ["C", 1.0, 0.5, 0.1853], ["C", 0.1667, 0.8333, 0.1853], ["C", 0.0, 0.0, 0.1853], ["C", 0.1667, 0.3333, 0.1853], ["C", 0.3333, 0.6667, 0.1853], ["C", 0.3333, 0.1667, 0.1853], ["C", 0.5, 0.5, 0.1853], ["C", 0.6667, 0.8333, 0.1853], ["C", 0.5, 1.0, 0.1853], ["C", 0.6667, 0.3333, 0.1853], ["C", 0.8333, 0.6667, 0.1853], ["C", 0.8333, 0.1667, 0.1853], ["Si", 1.0, 0.5, 0.2282], ["Si", 0.1667, 0.8333, 0.2282], ["Si", 0.0, 0.0, 0.2282], ["Si", 0.1667, 0.3333, 0.2282], ["Si", 0.3333, 0.6667, 0.2282], ["Si", 0.3333, 0.1667, 0.2282], ["Si", 0.5, 0.5, 0.2282], ["Si", 0.6667, 0.8333, 0.2282], ["Si", 0.5, 1.0, 0.2282], ["Si", 0.6667, 0.3333, 0.2282], ["Si", 0.8333, 0.6667, 0.2282], ["Si", 0.8333, 0.1667, 0.2282], ["C", 0.1667, 0.6667, 0.2425], ["C", 0.3333, 0.0, 0.2425], ["C", 0.1667, 0.1667, 0.2425], ["C", 0.3333, 0.5, 0.2425], ["C", 0.5, 0.8333, 0.2425], ["C", 0.5, 0.3333, 0.2425], ["C", 0.6667, 0.6667, 0.2425], ["C", 0.8333, 0.0, 0.2425], ["C", 0.6667, 0.1667, 0.2425], ["C", 0.8333, 0.5, 0.2425], ["C", 0.0, 0.8333, 0.2425], ["C", 0.0, 0.3333, 0.2425], ["H", 0.1667, 0.6667, 0.2667], ["H", 0.3333, 0.0, 0.2667], ["H", 0.1667, 0.1667, 0.2667], ["H", 0.3333, 0.5, 0.2667], ["H", 0.5, 0.8333, 0.2667], ["H", 0.5, 0.3333, 0.2667], ["H", 0.6667, 0.6667, 0.2667], ["H", 0.8333, 0.0, 0.2667], ["H", 0.6667, 0.1667, 0.2667], ["H", 0.8333, 0.5, 0.2667], ["H", 0.0, 0.8333, 0.2667], ["H", 0.0, 0.3333, 0.2667], ["O", 0.4936, 0.6838, 0.8455], ["O", 0.8781, 0.1499, 0.9037], ["O", 0.2813, 0.0999, 0.7142], ["Lu", 0.4793, 0.8575, 0.8721], ["O", 0.6339, 0.082, 0.7933], ["O", 0.1928, 0.3316, 0.9037], ["O", 0.7742, 0.7516, 0.8665], ["Lu", 0.4732, 0.2351, 0.7481], ["O", 0.9948, 0.4942, 0.6588], ["O", 0.3754, 0.1734, 0.9037], ["O", 0.3752, 0.6236, 0.7583], ["O", 0.1694, 0.5334, 0.8414], ["Lu", 0.6317, 0.0073, 0.6868], ["O", 0.3704, 0.0174, 0.7691], ["O", 0.1509, 0.8323, 0.9626], ["O", 0.862, 0.9346, 0.7378], ["O", 0.8133, 0.6582, 0.6587], ["O", 0.3389, 0.6686, 0.6584], ["O", 0.4919, 0.5053, 0.6552], ["Lu", 0.1616, 0.9289, 0.7448], ["O", 0.9981, 0.0031, 0.9649], ["Lu", 0.8949, 0.9618, 0.8841], ["Lu", 0.2197, 0.9899, 0.8754], ["O", 0.6331, 0.8259, 0.6587], ["O", 0.6347, 0.4942, 0.8429], ["Lu", 0.3122, 0.4902, 0.8716], ["Al", 0.4785, 0.6479, 0.6772], ["O", 0.8702, 0.3307, 0.8552], ["O", 0.0303, 0.4815, 0.72], ["Al", 0.4949, 0.3948, 0.8173], ["Al", 0.7522, 0.0614, 0.8172], ["O", 0.1016, 0.7641, 0.861], ["Lu", 0.6915, 0.7103, 0.8217], ["O", 0.5005, 0.5044, 0.9626], ["Al", 0.6428, 0.5185, 0.6761], ["O", 0.071, 0.0562, 0.8528], ["Lu", 0.9983, 0.3068, 0.6841], ["O", 0.8397, 0.7172, 0.7838], ["Al", 0.0129, 0.8668, 0.9476], ["O", 0.9807, 0.7453, 0.7183], ["O", 0.7193, 0.3877, 0.7504], ["Lu", 0.181, 0.7503, 0.8178], ["Lu", 0.1266, 0.1839, 0.8128], ["O", 0.5053, 0.0143, 0.9607], ["Lu", 0.3497, 0.5762, 0.8055], ["O", 0.5001, 0.5159, 0.9005], ["Lu", 0.1119, 0.6781, 0.6913], ["O", 0.6961, 0.0264, 0.8543], ["O", 0.3387, 0.1587, 0.6583], ["Lu", 0.3837, 0.8252, 0.7542], ["O", 0.3484, 0.6662, 0.9009], ["O", 0.0195, 0.5062, 0.9641], ["O", 0.4875, 0.2462, 0.8009], ["Al", 0.0068, 0.395, 0.8205], ["O", 0.1739, 0.3295, 0.6566], ["O", 0.0176, 0.5174, 0.909], ["O", 0.7717, 0.5245, 0.8975], ["Lu", 0.7312, 0.3334, 0.7055], ["Lu", 0.5238, 0.559, 0.7413], ["Al", 0.6578, 0.5706, 0.8791], ["O", 0.079, 0.014, 0.781], ["O", 0.2926, 0.8602, 0.7119], ["Lu", 0.21, 0.7074, 0.9287], ["O", 0.1013, 0.2448, 0.7152], ["O", 0.6438, 0.6687, 0.6994], ["O", 0.6231, 0.1407, 0.9055], ["O", 0.3642, 0.9836, 0.8382], ["Lu", 0.8341, 0.4995, 0.94], ["O", 0.35, 0.1575, 0.9619], ["Lu", 0.0345, 0.3335, 0.9314], ["O", 0.8115, 0.1598, 0.657], ["Lu", 0.1861, 0.4286, 0.7428], ["O", 0.5556, 0.402, 0.7077], ["O", 0.7719, 0.9249, 0.7972], ["O", 0.9767, 0.9908, 0.6595], ["Lu", 0.3502, 0.3201, 0.9315], ["Al", 0.3548, 0.0269, 0.6853], ["Lu", 0.8695, 0.8374, 0.6941], ["O", 0.1424, 0.7421, 0.769], ["O", 0.1852, 0.3355, 0.9638], ["Al", 0.7654, 0.1829, 0.8785], ["O", 0.5347, 0.5441, 0.7924], ["Al", 0.4638, 0.0698, 0.8048], ["O", 0.3427, 0.9139, 0.9072], ["Lu", 0.9356, 0.5496, 0.8664], ["O", 0.1721, 0.8516, 0.6586], ["O", 0.3247, 0.3635, 0.8314], ["Lu", 0.5127, 0.6785, 0.9331], ["Lu", 0.2993, 0.293, 0.6934], ["O", 0.537, 0.1336, 0.7065], ["O", 0.1352, 0.4001, 0.79], ["O", 0.5851, 0.9019, 0.7301], ["Lu", 0.6985, 0.0315, 0.9374], ["O", 0.6703, 0.3722, 0.6586], ["O", 0.9599, 0.5311, 0.8108], ["Lu", 0.9133, 0.5774, 0.7657], ["O", 0.0294, 0.9049, 0.9095], ["O", 0.3519, 0.3451, 0.7497], ["Al", 0.4478, 0.0883, 0.9269], ["O", 0.6663, 0.844, 0.9643], ["O", 0.9304, 0.1997, 0.8138], ["Al", 0.8953, 0.8951, 0.7743], ["O", 0.3622, 0.5258, 0.7054], ["O", 0.805, 0.1826, 0.7141], ["O", 0.3405, 0.6761, 0.9626], ["O", 0.3842, 0.7915, 0.8034], ["O", 0.47, 0.9941, 0.6568], ["O", 0.6385, 0.865, 0.9046], ["Lu", 0.7592, 0.0571, 0.7523], ["O", 0.8604, 0.6936, 0.9621], ["O", 0.6651, 0.3306, 0.9625], ["O", 0.8623, 0.1921, 0.9648]]}, "structure_after_r2scan": {"lattice_angstrom": [[9.228, 5.328, 0.0], [-9.228, 5.328, 0.0], [0.0, 0.0, 44.141]], "sites_fractional": [["Si", 0.9969, 0.4974, 0.6213], ["Si", 0.166, 0.8369, 0.6218], ["Si", 0.9941, 0.9986, 0.6228], ["Si", 0.1667, 0.3304, 0.6199], ["Si", 0.3305, 0.6669, 0.6212], ["Si", 0.3315, 0.1635, 0.6207], ["Si", 0.4943, 0.4985, 0.6174], ["Si", 0.6589, 0.8319, 0.6208], ["Si", 0.4912, 0.9978, 0.6194], ["Si", 0.665, 0.3386, 0.6211], ["Si", 0.8299, 0.6657, 0.6206], ["Si", 0.8242, 0.1629, 0.6199], ["C", 0.1636, 0.6667, 0.6078], ["C", 0.3286, 0.9989, 0.6053], ["C", 0.1636, 0.1627, 0.6069], ["C", 0.3293, 0.5004, 0.6057], ["C", 0.4957, 0.8329, 0.606], ["C", 0.4969, 0.3326, 0.6062], ["C", 0.6638, 0.6671, 0.6063], ["C", 0.8277, 0.9975, 0.6071], ["C", 0.6605, 0.168, 0.6069], ["C", 0.8327, 0.5008, 0.6065], ["C", 0.9968, 0.8329, 0.6078], ["C", 0.9966, 0.3301, 0.6071], ["Si", 0.1662, 0.6669, 0.5644], ["Si", 0.3321, 0.9996, 0.5634], ["Si", 0.1658, 0.1652, 0.5641], ["Si", 0.3324, 0.5002, 0.5633], ["Si", 0.4992, 0.8331, 0.5636], ["Si", 0.4994, 0.3326, 0.5635], ["Si", 0.6667, 0.6674, 0.5635], ["Si", 0.8324, 0.9992, 0.5641], ["Si", 0.6654, 0.1673, 0.5639], ["Si", 0.8336, 0.5002, 0.5639], ["Si", 0.9997, 0.8333, 0.5645], ["Si", 0.9994, 0.3326, 0.5641], ["C", 0.1667, 0.5, 0.5497], ["C", 0.3333, 0.8333, 0.5497], ["C", 0.1667, 1.0, 0.5497], ["C", 0.3333, 0.3333, 0.5497], ["C", 0.5, 0.6667, 0.5497], ["C", 0.5, 0.1667, 0.5497], ["C", 0.6667, 0.5, 0.5497], ["C", 0.8333, 0.8333, 0.5497], ["C", 0.6667, 1.0, 0.5497], ["C", 0.8333, 0.3333, 0.5497], ["C", 0.0, 0.6667, 0.5497], ["C", 0.0, 0.1667, 0.5497], ["Si", 0.1667, 0.5, 0.5068], ["Si", 0.3333, 0.8333, 0.5068], ["Si", 0.1667, 1.0, 0.5068], ["Si", 0.3333, 0.3333, 0.5068], ["Si", 0.5, 0.6667, 0.5068], ["Si", 0.5, 0.1667, 0.5068], ["Si", 0.6667, 0.5, 0.5068], ["Si", 0.8333, 0.8333, 0.5068], ["Si", 0.6667, 1.0, 0.5068], ["Si", 0.8333, 0.3333, 0.5068], ["Si", 0.0, 0.6667, 0.5068], ["Si", 0.0, 0.1667, 0.5068], ["C", 0.1667, 0.6667, 0.4925], ["C", 0.3333, 0.0, 0.4925], ["C", 0.1667, 0.1667, 0.4925], ["C", 0.3333, 0.5, 0.4925], ["C", 0.5, 0.8333, 0.4925], ["C", 0.5, 0.3333, 0.4925], ["C", 0.6667, 0.6667, 0.4925], ["C", 0.8333, 0.0, 0.4925], ["C", 0.6667, 0.1667, 0.4925], ["C", 0.8333, 0.5, 0.4925], ["C", 0.0, 0.8333, 0.4925], ["C", 0.0, 0.3333, 0.4925], ["Si", 0.1667, 0.6667, 0.4497], ["Si", 0.3333, 0.0, 0.4497], ["Si", 0.1667, 0.1667, 0.4497], ["Si", 0.3333, 0.5, 0.4497], ["Si", 0.5, 0.8333, 0.4497], ["Si", 0.5, 0.3333, 0.4497], ["Si", 0.6667, 0.6667, 0.4497], ["Si", 0.8333, 0.0, 0.4497], ["Si", 0.6667, 0.1667, 0.4497], ["Si", 0.8333, 0.5, 0.4497], ["Si", 0.0, 0.8333, 0.4497], ["Si", 0.0, 0.3333, 0.4497], ["C", 1.0, 0.5, 0.4356], ["C", 0.1667, 0.8333, 0.4356], ["C", 0.0, 0.0, 0.4356], ["C", 0.1667, 0.3333, 0.4356], ["C", 0.3333, 0.6667, 0.4356], ["C", 0.3333, 0.1667, 0.4356], ["C", 0.5, 0.5, 0.4356], ["C", 0.6667, 0.8333, 0.4356], ["C", 0.5, 1.0, 0.4356], ["C", 0.6667, 0.3333, 0.4356], ["C", 0.8333, 0.6667, 0.4356], ["C", 0.8333, 0.1667, 0.4356], ["Si", 1.0, 0.5, 0.3927], ["Si", 0.1667, 0.8333, 0.3927], ["Si", 0.0, 0.0, 0.3927], ["Si", 0.1667, 0.3333, 0.3927], ["Si", 0.3333, 0.6667, 0.3927], ["Si", 0.3333, 0.1667, 0.3927], ["Si", 0.5, 0.5, 0.3927], ["Si", 0.6667, 0.8333, 0.3927], ["Si", 0.5, 1.0, 0.3927], ["Si", 0.6667, 0.3333, 0.3927], ["Si", 0.8333, 0.6667, 0.3927], ["Si", 0.8333, 0.1667, 0.3927], ["C", 0.1667, 0.6667, 0.3784], ["C", 0.3333, 0.0, 0.3784], ["C", 0.1667, 0.1667, 0.3784], ["C", 0.3333, 0.5, 0.3784], ["C", 0.5, 0.8333, 0.3784], ["C", 0.5, 0.3333, 0.3784], ["C", 0.6667, 0.6667, 0.3784], ["C", 0.8333, 0.0, 0.3784], ["C", 0.6667, 0.1667, 0.3784], ["C", 0.8333, 0.5, 0.3784], ["C", 0.0, 0.8333, 0.3784], ["C", 0.0, 0.3333, 0.3784], ["H", 0.1667, 0.6667, 0.3541], ["H", 0.3333, 0.0, 0.3541], ["H", 0.1667, 0.1667, 0.3541], ["H", 0.3333, 0.5, 0.3541], ["H", 0.5, 0.8333, 0.3541], ["H", 0.5, 0.3333, 0.3541], ["H", 0.6667, 0.6667, 0.3541], ["H", 0.8333, 0.0, 0.3541], ["H", 0.6667, 0.1667, 0.3541], ["H", 0.8333, 0.5, 0.3541], ["H", 0.0, 0.8333, 0.3541], ["H", 0.0, 0.3333, 0.3541], ["Si", 0.0073, 0.5003, 0.0009], ["Si", 0.1687, 0.8326, 0.0004], ["Si", 0.0023, 0.0034, 0.001], ["Si", 0.1739, 0.3337, 0.0006], ["Si", 0.3385, 0.6671, 0.0003], ["Si", 0.3352, 0.1624, 0.0003], ["Si", 0.5018, 0.4972, 0.0004], ["Si", 0.6693, 0.8335, 0.001], ["Si", 0.5014, 0.0015, 0.9984], ["Si", 0.6661, 0.3313, 0.9991], ["Si", 0.8382, 0.6693, 0.0001], ["Si", 0.8409, 0.1719, 0.0011], ["C", 0.1714, 0.6682, 0.0142], ["C", 0.3356, 0.997, 0.0141], ["C", 0.1701, 0.1664, 0.0148], ["C", 0.3378, 0.5015, 0.0147], ["C", 0.5028, 0.8358, 0.0139], ["C", 0.5015, 0.3314, 0.0144], ["C", 0.6701, 0.6661, 0.0138], ["C", 0.8353, 0.0017, 0.0146], ["C", 0.6689, 0.1665, 0.0134], ["C", 0.8365, 0.5003, 0.0131], ["C", 0.003, 0.8347, 0.0145], ["C", 0.0066, 0.3353, 0.015], ["Si", 0.1677, 0.6671, 0.0571], ["Si", 0.3339, 0.9991, 0.0569], ["Si", 0.1673, 0.1667, 0.0571], ["Si", 0.3339, 0.5001, 0.0571], ["Si", 0.5002, 0.8342, 0.0568], ["Si", 0.5001, 0.3329, 0.0569], ["Si", 0.6673, 0.6663, 0.0569], ["Si", 0.8335, 0.0004, 0.0572], ["Si", 0.6664, 0.1662, 0.0566], ["Si", 0.8334, 0.4999, 0.0566], ["Si", 0.0005, 0.8335, 0.0572], ["Si", 0.0013, 0.3336, 0.0573], ["C", 0.1667, 0.5, 0.0712], ["C", 0.3333, 0.8333, 0.0712], ["C", 0.1667, 1.0, 0.0712], ["C", 0.3333, 0.3333, 0.0712], ["C", 0.5, 0.6667, 0.0712], ["C", 0.5, 0.1667, 0.0712], ["C", 0.6667, 0.5, 0.0712], ["C", 0.8333, 0.8333, 0.0712], ["C", 0.6667, 1.0, 0.0712], ["C", 0.8333, 0.3333, 0.0712], ["C", 0.0, 0.6667, 0.0712], ["C", 0.0, 0.1667, 0.0712], ["Si", 0.1667, 0.5, 0.1141], ["Si", 0.3333, 0.8333, 0.1141], ["Si", 0.1667, 1.0, 0.1141], ["Si", 0.3333, 0.3333, 0.1141], ["Si", 0.5, 0.6667, 0.1141], ["Si", 0.5, 0.1667, 0.1141], ["Si", 0.6667, 0.5, 0.1141], ["Si", 0.8333, 0.8333, 0.1141], ["Si", 0.6667, 1.0, 0.1141], ["Si", 0.8333, 0.3333, 0.1141], ["Si", 0.0, 0.6667, 0.1141], ["Si", 0.0, 0.1667, 0.1141], ["C", 0.1667, 0.6667, 0.1284], ["C", 0.3333, 0.0, 0.1284], ["C", 0.1667, 0.1667, 0.1284], ["C", 0.3333, 0.5, 0.1284], ["C", 0.5, 0.8333, 0.1284], ["C", 0.5, 0.3333, 0.1284], ["C", 0.6667, 0.6667, 0.1284], ["C", 0.8333, 0.0, 0.1284], ["C", 0.6667, 0.1667, 0.1284], ["C", 0.8333, 0.5, 0.1284], ["C", 0.0, 0.8333, 0.1284], ["C", 0.0, 0.3333, 0.1284], ["Si", 0.1667, 0.6667, 0.1711], ["Si", 0.3333, 0.0, 0.1711], ["Si", 0.1667, 0.1667, 0.1711], ["Si", 0.3333, 0.5, 0.1711], ["Si", 0.5, 0.8333, 0.1711], ["Si", 0.5, 0.3333, 0.1711], ["Si", 0.6667, 0.6667, 0.1711], ["Si", 0.8333, 0.0, 0.1711], ["Si", 0.6667, 0.1667, 0.1711], ["Si", 0.8333, 0.5, 0.1711], ["Si", 0.0, 0.8333, 0.1711], ["Si", 0.0, 0.3333, 0.1711], ["C", 1.0, 0.5, 0.1853], ["C", 0.1667, 0.8333, 0.1853], ["C", 0.0, 0.0, 0.1853], ["C", 0.1667, 0.3333, 0.1853], ["C", 0.3333, 0.6667, 0.1853], ["C", 0.3333, 0.1667, 0.1853], ["C", 0.5, 0.5, 0.1853], ["C", 0.6667, 0.8333, 0.1853], ["C", 0.5, 1.0, 0.1853], ["C", 0.6667, 0.3333, 0.1853], ["C", 0.8333, 0.6667, 0.1853], ["C", 0.8333, 0.1667, 0.1853], ["Si", 1.0, 0.5, 0.2282], ["Si", 0.1667, 0.8333, 0.2282], ["Si", 0.0, 0.0, 0.2282], ["Si", 0.1667, 0.3333, 0.2282], ["Si", 0.3333, 0.6667, 0.2282], ["Si", 0.3333, 0.1667, 0.2282], ["Si", 0.5, 0.5, 0.2282], ["Si", 0.6667, 0.8333, 0.2282], ["Si", 0.5, 1.0, 0.2282], ["Si", 0.6667, 0.3333, 0.2282], ["Si", 0.8333, 0.6667, 0.2282], ["Si", 0.8333, 0.1667, 0.2282], ["C", 0.1667, 0.6667, 0.2425], ["C", 0.3333, 0.0, 0.2425], ["C", 0.1667, 0.1667, 0.2425], ["C", 0.3333, 0.5, 0.2425], ["C", 0.5, 0.8333, 0.2425], ["C", 0.5, 0.3333, 0.2425], ["C", 0.6667, 0.6667, 0.2425], ["C", 0.8333, 0.0, 0.2425], ["C", 0.6667, 0.1667, 0.2425], ["C", 0.8333, 0.5, 0.2425], ["C", 0.0, 0.8333, 0.2425], ["C", 0.0, 0.3333, 0.2425], ["H", 0.1667, 0.6667, 0.2667], ["H", 0.3333, 0.0, 0.2667], ["H", 0.1667, 0.1667, 0.2667], ["H", 0.3333, 0.5, 0.2667], ["H", 0.5, 0.8333, 0.2667], ["H", 0.5, 0.3333, 0.2667], ["H", 0.6667, 0.6667, 0.2667], ["H", 0.8333, 0.0, 0.2667], ["H", 0.6667, 0.1667, 0.2667], ["H", 0.8333, 0.5, 0.2667], ["H", 0.0, 0.8333, 0.2667], ["H", 0.0, 0.3333, 0.2667], ["O", 0.4776, 0.6569, 0.8452], ["O", 0.8716, 0.1284, 0.9027], ["O", 0.2797, 0.0877, 0.7124], ["Lu", 0.4707, 0.8225, 0.8723], ["O", 0.6162, 0.0464, 0.7918], ["O", 0.1896, 0.2987, 0.9044], ["O", 0.764, 0.7219, 0.8666], ["Lu", 0.4747, 0.2239, 0.7457], ["O", 0.9966, 0.4888, 0.6586], ["O", 0.3697, 0.1493, 0.9048], ["O", 0.3659, 0.615, 0.7596], ["O", 0.1419, 0.4627, 0.845], ["Lu", 0.629, 0.9967, 0.6876], ["O", 0.3566, 0.0035, 0.7696], ["O", 0.1534, 0.8252, 0.9623], ["O", 0.8859, 0.9265, 0.74], ["O", 0.8114, 0.6563, 0.6581], ["O", 0.3403, 0.666, 0.6585], ["O", 0.4941, 0.5034, 0.6553], ["Lu", 0.1514, 0.9147, 0.7416], ["O", 0.9974, 0.9947, 0.9641], ["Lu", 0.8807, 0.9316, 0.8843], ["Lu", 0.2118, 0.9743, 0.8756], ["O", 0.6353, 0.821, 0.6587], ["O", 0.6145, 0.4653, 0.8424], ["Lu", 0.307, 0.4522, 0.8717], ["Al", 0.4786, 0.6429, 0.6775], ["O", 0.8514, 0.2961, 0.8517], ["O", 0.0259, 0.4672, 0.7194], ["Al", 0.4816, 0.373, 0.8154], ["Al", 0.7352, 0.0263, 0.816], ["O", 0.1075, 0.7522, 0.8567], ["Lu", 0.6764, 0.6794, 0.8222], ["O", 0.4989, 0.4929, 0.9634], ["Al", 0.6446, 0.5151, 0.6762], ["O", 0.0546, 0.0304, 0.8529], ["Lu", 0.9978, 0.2969, 0.6835], ["O", 0.8243, 0.6797, 0.783], ["Al", 0.0133, 0.8566, 0.9479], ["O", 0.9849, 0.7391, 0.7136], ["O", 0.7212, 0.3648, 0.7487], ["Lu", 0.1754, 0.806, 0.8113], ["Lu", 0.1142, 0.1542, 0.813], ["O", 0.5043, 0.0069, 0.9599], ["Lu", 0.3254, 0.564, 0.807], ["O", 0.5064, 0.493, 0.9015], ["Lu", 0.1214, 0.6696, 0.6909], ["O", 0.6857, 0.9956, 0.8535], ["O", 0.3424, 0.1569, 0.6576], ["Lu", 0.39, 0.8229, 0.755], ["O", 0.3415, 0.6345, 0.9017], ["O", 0.0193, 0.5023, 0.9637], ["O", 0.5069, 0.2489, 0.796], ["Al", 0.992, 0.3579, 0.8187], ["O", 0.1769, 0.3276, 0.6565], ["O", 0.0251, 0.4967, 0.9085], ["O", 0.7842, 0.4979, 0.8935], ["Lu", 0.7348, 0.3237, 0.7036], ["Lu", 0.5196, 0.5526, 0.7421], ["Al", 0.659, 0.5378, 0.8787], ["O", 0.0745, 0.9623, 0.7868], ["O", 0.3033, 0.8538, 0.7114], ["Lu", 0.208, 0.686, 0.9299], ["O", 0.101, 0.2341, 0.7146], ["O", 0.6444, 0.664, 0.7001], ["O", 0.6172, 0.1154, 0.9039], ["O", 0.3481, 0.0055, 0.8346], ["Lu", 0.8368, 0.4899, 0.9382], ["O", 0.3375, 0.1478, 0.9641], ["Lu", 0.0329, 0.3131, 0.9302], ["O", 0.8063, 0.1563, 0.657], ["Lu", 0.1826, 0.4165, 0.7427], ["O", 0.5619, 0.3984, 0.7077], ["O", 0.7612, 0.8902, 0.7975], ["O", 0.9789, 0.9919, 0.6594], ["Lu", 0.352, 0.3035, 0.9331], ["Al", 0.3531, 0.0162, 0.6834], ["Lu", 0.8697, 0.8324, 0.6931], ["O", 0.1357, 0.7261, 0.7642], ["O", 0.1855, 0.3321, 0.9638], ["Al", 0.7569, 0.156, 0.8769], ["O", 0.5126, 0.5258, 0.7929], ["Al", 0.466, 0.0717, 0.8032], ["O", 0.3373, 0.8879, 0.9052], ["Lu", 0.963, 0.5282, 0.8636], ["O", 0.1807, 0.8514, 0.6588], ["O", 0.3119, 0.3243, 0.8312], ["Lu", 0.511, 0.6589, 0.9333], ["Lu", 0.3012, 0.2863, 0.6929], ["O", 0.5373, 0.1255, 0.7055], ["O", 0.1276, 0.3718, 0.7893], ["O", 0.5935, 0.8896, 0.7311], ["Lu", 0.6971, 0.0151, 0.9373], ["O", 0.6708, 0.37, 0.658], ["O", 0.9612, 0.5043, 0.8092], ["Lu", 0.9125, 0.5486, 0.7655], ["O", 0.0214, 0.8798, 0.9093], ["O", 0.3522, 0.3338, 0.7473], ["Al", 0.4478, 0.0614, 0.9239], ["O", 0.6644, 0.8314, 0.964], ["O", 0.9105, 0.1644, 0.8077], ["Al", 0.8893, 0.8613, 0.7762], ["O", 0.3615, 0.5208, 0.7056], ["O", 0.8068, 0.168, 0.7141], ["O", 0.3449, 0.67, 0.963], ["O", 0.3525, 0.7759, 0.8065], ["O", 0.4731, 0.9892, 0.6562], ["O", 0.6351, 0.8435, 0.9044], ["Lu", 0.7758, 0.0478, 0.7525], ["O", 0.8594, 0.6834, 0.9615], ["O", 0.6663, 0.3315, 0.9621], ["O", 0.8572, 0.1835, 0.964]]}, "definitions": "The barrier for holes is the channel's valence edge less the insulator's, and that for electrons is the insulator's conduction edge less the channel's. By our own rule, the glass's valence edge passes over one filled level for every 20 anions, which in oxides usually puts it 0.2 to 0.7 eV under the highest, and with nitrogen can put it further. Its conduction edge passes over up to as many empty levels that are spread over fewer than ten atoms.", "run_times": ["r²SCAN and HSE06 on the channel's crystal (8 atoms): 8 s on 16 vCPUs (Intel Xeon).", "melt, quench and vibrations of the glass with PET-MAD, 6 runs (100 atoms): 756 to 827 s each on 4 vCPUs (Intel Xeon).", "r²SCAN relaxation of the glass in the DFT code, 6 runs (100 atoms): 204 to 992 s each on 16 vCPUs (AMD EPYC, Intel Xeon).", "levels of the glass in the DFT code, once with HSE06 and twice with dielectric-dependent PBE0, 6 runs (100 atoms): 397 to 577 s each on 16 vCPUs (AMD EPYC).", "melt and quench of the insulator on the channel with PET-MAD, 10 runs (280 atoms): 597 to 1,494 s each on 16 vCPUs (AMD EPYC, Intel Xeon).", "r²SCAN relaxation of the stack in the DFT code, 10 runs (376 atoms): 216 to 457 s each on 16 vCPUs (AMD EPYC, Intel Xeon)."]}